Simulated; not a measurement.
{"formula": "NiGe", "space_group": "P6/mmm", "property": "plasma frequency and Fermi velocity", "method": {"name": "r²SCAN", "program": "The DFT code and BoltzTraP2 26.3.1", "known_error": "In our tests on 28 metals, its plasma frequencies missed the measured ones by 13% in the median and were mostly too high, most of all in the magnets Fe and FeSn, at 1.7 and 2.6 times the measured."}, "notes": ["BoltzTraP2 interpolated the bands from 480 irreducible k-points. The sums over the Fermi surface are at 300 K, without spin–orbit coupling. The plasma frequency is Drude's, unscreened. All electrons are taken to have one mean free path λ, which isn't calculated. Correlations that make electrons heavier are left out."], "structure": {"cell": {"a": 4.959, "c": 3.919}, "sites": [["Ni", "3f", 0.5, 0, 0], ["Ge", "1a", 0, 0, 0], ["Ge", "2d", "1/3", "2/3", 0.5]], "relaxed_in": "r²SCAN", "starting_structure": "a calculated one from the Open Quantum Materials Database"}, "values": {"plasma_frequency_eV": 4.96, "rms_fermi_velocity_1e5_m_per_s": 4.77, "resistivity_times_mean_free_path_1e-16_ohm_m2": 10.4, "lowest_plasma_frequency_eV": 3.97, "highest_plasma_frequency_eV": 6.51, "resistivity_times_mean_free_path_along_best_axis_1e-16_ohm_m2": 6.97, "resistivity_times_mean_free_path_along_worst_axis_1e-16_ohm_m2": 13.8}, "ground_state": {"method": "r²SCAN", "program": "dft", "energy_above_hull_meV_per_atom": 95, "magnetic_order": "none"}, "notes_on_the_results": {"notes": ["The plasma frequency is 3.97 eV in the ab plane and 6.51 along c, with a root mean square of 4.96. On their own k-mesh, these sums have 0.58 states per eV and atom at the Fermi level.", "The resistivity times λ is 13.8 × 10⁻¹⁶ Ω m² in the ab plane and 6.97 along c, with a harmonic mean of 10.4.", "The remaining notes are on the crystal's structure and ground state.", "The crystal lies 95 meV per atom above another structure of this formula, a measured one (COD 9008935) in space group Pnma."]}, "run_times": {"this_property": ["r²SCAN single point with band energies, 4 runs (6 atoms, 640 k-points): from 13 s (bands at 98 k-points) to 18 s (bands at 320 k-points) on 4 vCPUs (AMD EPYC), summing to 60 s.", "r²SCAN single point with band energies (6 atoms, 640 k-points, bands at 480 k-points): 10 s on 16 vCPUs (AMD EPYC).", "BoltzTraP2, band interpolation and Boltzmann transport, 3 runs (6 atoms, 7 bands): from 10 s (98 irreducible k-points) to 12 s (480 irreducible k-points) on 4 vCPUs (Intel Xeon), summing to 33 s.", "Together these used 8.9 vCPU-minutes."]}}